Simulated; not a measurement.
{"material": "amorphous SiO₂/largely crystalline HfO₂ with an oxide layer of 75% Ce and 25% Ta", "family": "dipole layers between amorphous silica and largely crystalline hafnia", "design": {"dopant": "Ce", "codopant": "Ta", "share": 25}, "added_cations_1e14_per_cm2": {"Ce": 5.44, "Ta": 1.81}, "method": "Learned potentials made this structure. NEP89 quenched the two films, and PET-MAD relaxed them, and then, with every mass set to 25 u, melted the middle of the stack at 5000 K, held it at 3200 K for 4.5 ps, cooled it to 1400 K in 9 ps and then to 100 K, and relaxed it. r²SCAN at 500 eV (PAW, Γ point, dipole correction) then relaxed it for up to 12 steps, towards 0.12 eV/Å. Atoms tagged 0 stayed where the potentials put them, and those tagged 2 moved as one body. The undoped stacks' and crystalline oxides' values were calculated beforehand in the DFT code, with the same PAW files. A threshold shift is the vacuum step of a blank, which is the same stack with a layer of HfO₂, less this stack's.", "check_against_measurements": "This method missed its check: for six elements, differences between mean shifts were 0.32 V off, where 0.25 was allowed and predicting no change gives 0.44. That supports a large change's direction, and not its size. The other quantities are unchecked. No measured shift was compared for Ce.", "limits": "There is no silicon channel, gate metal or fixed charge, and the layer was put at the interface by hand. The potentials have no explicit long-range electrostatics. PET-MAD's energies favour large dipoles more than r²SCAN's do, so it probably exaggerates differences between layers. The slab's free faces can set its gap. The melt's height is fixed by an assumed volume for each oxide, which the added thickness mostly repeats.", "note": "This is one small glass. Its step scatters from glass to glass by 0.6 to 1.2 V, depending on the layer, so only the mean of many is a prediction. A state's shares are as the DFT code divides it among the atoms, and another division would give other shares.", "zero_of_the_shifts": "The blank only adds HfO₂ to HfO₂, which should shift nothing, yet its vacuum step lies 0.26 ± 0.05 V from that of the stack with no layer, for an unknown cause. So the zero of these shifts is unsure by about that much, and those from the blank were mostly more negative than the measured ones.", "threshold_shift_of_all_cells_V": {"mean": -0.373, "standard_error": 0.055, "cells": 120, "mean_from_the_stack_with_no_layer": -0.098}, "r2SCAN": {"vacuum_step_hafnia_less_silica_eV": -1.201, "slab_gap_eV": 1.309, "highest_filled_state_shares": {"Si": 0.0, "O": 0.95, "Hf": 0.05, "Ce": 0.0, "Ta": 0.0}, "lowest_empty_state_shares": {"Si": 0.0, "O": 0.04, "Hf": 0.0, "Ce": 0.96, "Ta": 0.0}, "threshold_shift_V": -0.172, "largest_force_left_eV_per_angstrom": 0.081, "dopants": {"Ce": {"effective_coordination_number": 5.04, "oxygen_bond_angstrom": 2.231, "share_of_its_oxygens_on_Si": 0.43, "share_of_its_oxygens_on_Hf": 0.35}, "Ta": {"effective_coordination_number": 5.78, "oxygen_bond_angstrom": 1.996, "share_of_its_oxygens_on_Si": 0.08, "share_of_its_oxygens_on_Hf": 0.62}}, "Si_O_Si_bridges": 43, "oxygens_on_one_Si": 10, "O_O_bonds": 0}, "structure_from_the_learned_potentials": {"cell_angstrom": [10.5, 10.5, 29.0], "elements": "Si Si Si O Si O Si O O O O Si Si Si Si O O Si O Si Si O O Si O Si O O Si O O Si O Si O Si Si O Si Si Si O O O O O O O O Si O O O O Si O O O O O O O O O O O O O O O O O O Hf Hf O O O O O O O O O Hf O O O O O O O O Hf O O O Hf O Hf O O Hf O Hf Hf Hf O O O Hf O O Hf Hf O O Hf O O Hf Hf O O O Hf Hf O O Hf Hf O Hf O O O O Hf Hf O O Hf O O O Ce O O O Ce O O Ce Ta Ce O Ce Ta O O O O O Ce O O O O O", "tags": "1011110001110111010111011010011010000100011100000101010010010000010101112111121121112221222121112212112211222222221122221121211112112121121212211111111111111111111111111", "positions_angstrom": [[4.785, 8.172, 12.441], [4.583, 10.281, 5.925], [4.508, 6.223, 10.266], [0.612, 2.126, 10.968], [0.405, 8.965, 11.412], [8.246, 3.892, 9.917], [7.96, 3.932, 8.311], [3.571, 0.845, 5.167], [2.392, 4.998, 7.429], [4.841, 2.404, 11.441], [5.726, 6.92, 9.444], [9.032, 5.015, 10.802], [2.43, 1.911, 5.684], [5.241, 2.677, 12.995], [4.288, 3.228, 10.157], [3.185, 0.637, 9.723], [4.439, 0.126, 7.528], [1.318, 3.565, 11.236], [9.932, 1.533, 7.183], [8.1, 2.033, 13.514], [9.765, 1.234, 11.057], [4.336, 6.726, 11.786], [4.771, 2.489, 8.706], [3.207, 10.185, 11.056], [4.959, 4.676, 10.237], [3.667, 1.329, 8.33], [3.119, 6.45, 9.513], [2.744, 3.464, 5.256], [8.448, 7.494, 6.482], [0.211, 7.825, 12.541], [2.012, 9.123, 15.367], [3.612, 7.319, 6.212], [5.457, 4.266, 13.238], [7.721, 10.218, 5.743], [0.664, 5.128, 5.563], [2.115, 6.365, 8.261], [6.062, 6.389, 7.951], [8.735, 2.015, 12.027], [2.249, 4.91, 5.804], [8.604, 1.15, 8.037], [9.87, 1.815, 5.58], [2.665, 3.477, 10.297], [10.132, 8.593, 10.052], [8.803, 6.358, 9.92], [9.361, 3.34, 5.242], [0.924, 1.578, 5.115], [7.606, 2.42, 7.852], [9.434, 7.773, 7.76], [8.337, 8.736, 5.441], [9.886, 7.283, 9.186], [4.711, 6.505, 7.09], [6.29, 7.842, 12.942], [7.852, 10.403, 7.356], [1.946, 9.167, 10.969], [9.651, 4.77, 5.986], [9.295, 4.494, 7.558], [0.682, 6.389, 8.92], [6.132, 10.405, 5.398], [3.072, 6.178, 5.156], [0.136, 4.658, 10.867], [4.128, 8.732, 5.626], [7.008, 7.414, 7.176], [8.808, 6.131, 5.651], [6.715, 4.896, 7.94], [2.352, 7.602, 7.222], [4.568, 9.276, 11.237], [8.712, 0.802, 5.0], [3.892, 8.619, 13.727], [2.51, 1.845, 7.311], [9.081, 0.946, 9.592], [8.605, 5.344, 12.323], [1.69, 4.104, 12.728], [8.652, 1.688, 23.927], [3.424, 6.852, 19.851], [8.335, 10.348, 19.837], [9.728, 6.956, 18.334], [4.568, 8.75, 20.19], [8.622, 3.439, 21.972], [2.139, 5.365, 19.361], [1.353, 3.978, 15.594], [0.968, 8.674, 24.0], [9.78, 10.378, 18.498], [1.813, 7.335, 17.347], [4.463, 5.11, 20.393], [4.776, 5.176, 22.456], [8.656, 8.68, 23.936], [8.619, 10.427, 21.98], [8.596, 6.971, 14.607], [5.896, 3.43, 22.16], [3.406, 1.681, 23.938], [8.625, 6.938, 21.971], [7.305, 1.7, 20.176], [0.652, 6.933, 22.171], [3.219, 3.462, 19.752], [4.563, 1.749, 20.324], [9.621, 5.178, 20.441], [3.408, 8.671, 23.927], [7.366, 6.929, 23.553], [10.265, 1.69, 16.662], [10.032, 5.184, 22.458], [7.284, 5.302, 19.448], [6.51, 1.751, 13.36], [7.361, 3.434, 23.553], [3.373, 6.91, 21.978], [8.522, 6.908, 19.936], [3.111, 10.4, 19.776], [10.032, 8.679, 22.469], [3.367, 10.433, 21.982], [3.368, 3.421, 21.973], [3.406, 5.167, 23.933], [10.033, 1.682, 22.465], [0.965, 1.682, 23.995], [0.963, 5.182, 23.99], [7.364, 10.431, 23.561], [5.71, 8.832, 18.32], [8.317, 3.476, 14.27], [0.644, 3.432, 22.174], [2.117, 10.428, 23.57], [6.217, 8.677, 23.984], [0.646, 10.429, 22.187], [8.55, 3.484, 19.836], [5.965, 5.082, 17.992], [6.211, 5.18, 23.982], [4.507, 0.127, 18.326], [8.653, 5.188, 23.923], [1.353, 5.084, 17.4], [5.883, 1.681, 18.774], [1.717, 10.432, 18.2], [6.979, 0.016, 18.253], [2.116, 6.924, 23.563], [0.535, 8.694, 18.499], [2.07, 8.501, 19.84], [4.776, 1.681, 22.462], [7.259, 8.545, 19.841], [6.214, 1.687, 23.985], [9.824, 1.797, 20.264], [4.439, 8.567, 16.592], [4.784, 8.675, 22.46], [0.595, 1.681, 18.609], [5.891, 10.431, 22.176], [9.824, 8.627, 20.324], [2.116, 3.428, 23.561], [5.898, 6.926, 22.162], [7.188, 5.311, 16.382], [10.201, 10.374, 11.856], [10.494, 10.459, 15.305], [1.535, 1.095, 14.656], [9.997, 5.487, 16.261], [4.76, 3.444, 18.296], [8.94, 3.383, 16.356], [3.174, 5.488, 16.587], [9.918, 8.596, 16.438], [3.054, 4.422, 14.57], [8.771, 7.079, 16.506], [6.576, 5.986, 13.943], [4.596, 6.32, 14.822], [10.496, 5.965, 13.589], [3.127, 7.503, 15.788], [4.116, 2.348, 14.139], [7.226, 7.786, 17.278], [9.937, 3.61, 18.337], [4.952, 6.792, 18.466], [1.978, 3.204, 18.109], [3.36, 0.147, 14.475], [2.075, 1.67, 20.081], [3.045, 0.505, 12.427], [1.855, 6.473, 14.442], [8.736, 0.933, 14.502], [7.31, 3.105, 18.009]]}, "structure_after_r2SCAN": {"cell_angstrom": [10.5, 10.5, 29.0], "elements": "Si Si Si O Si O Si O O O O Si Si Si Si O O Si O Si Si O O Si O Si O O Si O O Si O Si O Si Si O Si Si Si O O O O O O O O Si O O O O Si O O O O O O O O O O O O O O O O O O Hf Hf O O O O O O O O O Hf O O O O O O O O Hf O O O Hf O Hf O O Hf O Hf Hf Hf O O O Hf O O Hf Hf O O Hf O O Hf Hf O O O Hf Hf O O Hf Hf O Hf O O O O Hf Hf O O Hf O O O Ce O O O Ce O O Ce Ta Ce O Ce Ta O O O O O Ce O O O O O", "tags": "1011110001110111010111011010011010000100011100000101010010010000010101112111121121112221222121112212112211222222221122221121211112112121121212211111111111111111111111111", "positions_angstrom": [[4.863, 8.152, 12.376], [4.583, 10.281, 5.925], [4.513, 6.234, 10.239], [0.621, 2.159, 10.874], [0.467, 8.998, 11.376], [8.262, 3.905, 9.911], [7.96, 3.932, 8.311], [3.571, 0.845, 5.167], [2.392, 4.998, 7.429], [4.719, 2.422, 11.386], [5.733, 6.939, 9.438], [9.032, 5.036, 10.778], [2.43, 1.911, 5.684], [5.229, 2.64, 12.903], [4.25, 3.263, 10.092], [3.199, 0.638, 9.726], [4.439, 0.126, 7.528], [1.335, 3.588, 11.146], [9.932, 1.533, 7.183], [8.028, 2.009, 13.399], [9.795, 1.246, 11.01], [4.376, 6.701, 11.772], [4.771, 2.489, 8.706], [3.29, 10.19, 11.056], [4.957, 4.688, 10.185], [3.667, 1.329, 8.33], [3.108, 6.477, 9.522], [2.744, 3.464, 5.256], [8.448, 7.494, 6.482], [0.263, 7.873, 12.51], [2.066, 9.127, 15.149], [3.612, 7.319, 6.212], [5.481, 4.22, 13.137], [7.721, 10.218, 5.743], [0.664, 5.128, 5.563], [2.115, 6.365, 8.261], [6.062, 6.389, 7.951], [8.778, 2.04, 11.973], [2.249, 4.91, 5.804], [8.604, 1.15, 8.037], [9.87, 1.815, 5.58], [2.63, 3.54, 10.148], [10.211, 8.621, 10.014], [8.817, 6.4, 9.932], [9.361, 3.34, 5.242], [0.924, 1.578, 5.115], [7.606, 2.42, 7.852], [9.434, 7.773, 7.76], [8.337, 8.736, 5.441], [9.908, 7.302, 9.178], [4.711, 6.505, 7.09], [6.385, 7.856, 12.826], [7.852, 10.403, 7.356], [2.014, 9.19, 10.992], [9.651, 4.77, 5.986], [9.295, 4.494, 7.558], [0.678, 6.37, 8.915], [6.132, 10.405, 5.398], [3.072, 6.178, 5.156], [0.139, 4.709, 10.907], [4.128, 8.732, 5.626], [7.008, 7.414, 7.176], [8.808, 6.131, 5.651], [6.715, 4.896, 7.94], [2.352, 7.602, 7.222], [4.629, 9.243, 11.171], [8.712, 0.802, 5.0], [3.972, 8.564, 13.67], [2.51, 1.845, 7.311], [9.086, 0.921, 9.582], [8.577, 5.325, 12.29], [1.789, 4.069, 12.625], [8.871, 1.774, 23.589], [3.61, 6.934, 19.527], [8.533, 10.421, 19.502], [9.857, 7.0, 17.99], [4.767, 8.842, 19.859], [8.841, 3.525, 21.634], [2.32, 5.432, 19.1], [1.344, 4.073, 15.372], [1.187, 8.76, 23.662], [9.974, 10.447, 18.167], [1.909, 7.351, 17.073], [4.703, 5.186, 20.016], [4.996, 5.262, 22.118], [8.875, 8.767, 23.598], [8.838, 10.514, 21.642], [8.718, 7.052, 14.324], [6.116, 3.516, 21.822], [3.626, 1.767, 23.6], [8.844, 7.025, 21.633], [7.524, 1.782, 19.868], [0.871, 7.019, 21.833], [3.419, 3.535, 19.422], [4.774, 1.833, 19.996], [9.85, 5.266, 20.104], [3.627, 8.758, 23.589], [7.585, 7.016, 23.215], [10.38, 1.766, 16.385], [10.251, 5.271, 22.12], [7.476, 5.382, 19.198], [6.475, 1.643, 13.131], [7.58, 3.52, 23.215], [3.592, 6.996, 21.64], [8.71, 6.984, 19.635], [3.318, 10.485, 19.451], [10.251, 8.766, 22.131], [3.586, 10.519, 21.644], [3.587, 3.507, 21.635], [3.625, 5.254, 23.595], [10.252, 1.768, 22.127], [1.184, 1.769, 23.657], [1.182, 5.268, 23.652], [7.583, 10.518, 23.223], [5.875, 8.947, 17.984], [8.134, 3.469, 14.135], [0.864, 3.518, 21.836], [2.336, 10.514, 23.232], [6.436, 8.764, 23.646], [0.865, 10.516, 21.849], [8.782, 3.58, 19.521], [6.121, 5.163, 17.788], [6.43, 5.267, 23.644], [4.697, 0.244, 17.986], [8.872, 5.275, 23.585], [1.397, 5.168, 17.198], [6.109, 1.773, 18.47], [1.915, 10.51, 17.868], [7.177, 0.111, 17.94], [2.335, 7.01, 23.225], [0.719, 8.77, 18.181], [2.278, 8.581, 19.491], [4.995, 1.768, 22.124], [7.46, 8.608, 19.469], [6.433, 1.773, 23.648], [10.047, 1.903, 19.903], [4.497, 8.674, 16.333], [5.003, 8.762, 22.122], [0.817, 1.752, 18.274], [6.11, 10.517, 21.838], [10.032, 8.689, 19.983], [2.335, 3.514, 23.223], [6.117, 7.012, 21.824], [7.367, 5.471, 16.188], [10.268, 10.409, 11.843], [10.54, 10.496, 15.0], [1.633, 1.127, 14.516], [10.102, 5.605, 15.893], [4.954, 3.504, 17.953], [9.12, 3.466, 16.077], [3.273, 5.53, 16.368], [10.065, 8.67, 16.142], [3.179, 4.406, 14.436], [8.861, 7.19, 16.209], [6.718, 5.959, 13.768], [4.76, 6.312, 14.679], [10.647, 5.966, 13.471], [3.268, 7.501, 15.53], [4.206, 2.334, 14.144], [7.324, 8.022, 16.83], [10.181, 3.786, 18.0], [5.147, 6.892, 18.139], [2.177, 3.283, 17.79], [3.476, 0.138, 14.526], [2.284, 1.745, 19.756], [3.227, 0.486, 12.444], [2.052, 6.485, 14.174], [8.67, 0.946, 14.412], [7.546, 3.208, 17.726]]}, "run_times": ["melt and quench of 2 cells with the learned potential PET-MAD, 64 runs (169 atoms): 2,068 to 5,326 s each on 4 vCPUs (AMD EPYC, Intel Xeon).", "r²SCAN relaxation, 127 runs (169 atoms): 461 to 5,617 s each on 16 vCPUs (AMD EPYC, Intel Xeon).", "HSE06 single point, 4 runs (169 atoms): 771 to 1,297 s each on 16 vCPUs (AMD EPYC, Intel Xeon)."]}